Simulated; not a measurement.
{"material": "amorphous SiO₂/largely crystalline HfO₂ with an oxide layer of 75% Ac and 25% Gd", "family": "dipole layers between amorphous silica and largely crystalline hafnia", "design": {"dopant": "Gd", "codopant": "Ac", "share": 75}, "added_cations_1e14_per_cm2": {"Ac": 5.44, "Gd": 1.81}, "method": "Learned potentials made this structure. NEP89 quenched the two films, and PET-MAD relaxed them, and then, with every mass set to 25 u, melted the middle of the stack at 5000 K, held it at 3200 K for 4.5 ps, cooled it to 1400 K in 9 ps and then to 100 K, and relaxed it. r²SCAN in VASP at 420 eV (PAW, Γ point, dipole correction) then relaxed it for up to 12 steps, towards 0.12 eV/Å. Atoms tagged 0 stayed where the potentials put them, and those tagged 2 moved as one body. A threshold shift is the vacuum step of a blank, which is the same stack with a layer of HfO₂, less this stack's. The learned potential is poor for open 4f shells, so it melted Y in place of Gd, and only the DFT relaxation tells the two apart. There Gd is trivalent, with its 4f electrons held in the core, so their levels are left out of the gap. Our DFT code has no PAW file of Eu, Gd or Yb with 4f in the core, so VASP calculated these cells. The undoped ones are our DFT code's.", "check_against_measurements": "This method missed its check: for six elements, differences between mean shifts were 0.32 V off, where 0.25 was allowed and predicting no change gives 0.44. That supports a large change's direction, and not its size. The other quantities are unchecked. No measured shift was compared for Ac. Measured with Gd alone, in other stacks: about −0.35 V from a cap of unknown dose, though +0.11 V without the gate's silicon overlayer (Caraveo-Frescas et al., Applied Physics Letters, 2012).", "limits": "There is no silicon channel, gate metal or fixed charge, and the layer was put at the interface by hand. The potentials have no explicit long-range electrostatics. PET-MAD's energies favour large dipoles more than r²SCAN's do, so it probably exaggerates differences between layers. The slab's free faces can set its gap. The melt's height is fixed by an assumed volume for each oxide, which the added thickness mostly repeats.", "note": "This is one small glass. Its step scatters from glass to glass by 0.6 to 1.2 V, depending on the layer, so only the mean of many is a prediction. A state's shares are of its weight inside VASP's PAW spheres, and another division would give other shares.", "zero_of_the_shifts": "The blank only adds HfO₂ to HfO₂, which should shift nothing, yet its vacuum step lies 0.26 ± 0.05 V from that of the stack with no layer, for an unknown cause. So the zero of these shifts is unsure by about that much, and those from the blank were mostly more negative than the measured ones.", "threshold_shift_of_all_cells_V": {"mean": -0.62, "standard_error": 0.065, "cells": 128, "mean_from_the_stack_with_no_layer": -0.355}, "r2SCAN": {"vacuum_step_hafnia_less_silica_eV": -0.932, "slab_gap_eV": 3.676, "highest_filled_state_shares": {"O": 0.95, "Si": 0.0, "Hf": 0.05, "Ac": 0.0, "Gd": 0.0}, "lowest_empty_state_shares": {"O": 0.26, "Si": 0.03, "Hf": 0.11, "Ac": 0.29, "Gd": 0.31}, "threshold_shift_V": -0.044, "largest_force_left_eV_per_angstrom": 0.373, "dopants": {"Ac": {"effective_coordination_number": 5.96, "oxygen_bond_angstrom": 2.54, "share_of_its_oxygens_on_Si": 0.44, "share_of_its_oxygens_on_Hf": 0.52}, "Gd": {"effective_coordination_number": 4.9, "oxygen_bond_angstrom": 2.27, "share_of_its_oxygens_on_Si": 0.36, "share_of_its_oxygens_on_Hf": 0.55}}, "Si_O_Si_bridges": 41, "oxygens_on_one_Si": 14, "O_O_bonds": 0}, "structure_from_the_learned_potentials": {"cell_angstrom": [10.5, 10.5, 30.0], "elements": "O O O O O O Si O Si Si Si O O O O O Si Si Si O O O O O O Si Si Si O O O Si O O O O Si O O O O Si O O O O Si Si O O Si Si O O Si O O O O O Si Si Si Si O O O Si O O O Si O O Hf O O Hf O Hf O O O Hf O Hf O O O O Hf O Hf Hf Hf Hf O O O O O O Hf O O O Hf O Hf O O O O Hf O O Hf Hf O O O Hf O O Hf O Hf O O O Hf Hf O O O Hf Hf O O O O Hf O O O O O O Ac Ac O Ac O O Gd O O O O Ac Ac O Ac Gd", "tags": "10111001101101000101001001100010000101111001000010001111001111100101010121112212222122111221211121121122211112112222121221122112211122122111222111111111111111111111", "positions_angstrom": [[8.161, 2.683, 9.866], [5.072, 6.774, 6.55], [5.802, 5.597, 9.924], [0.165, 2.687, 10.894], [1.248, 7.756, 12.03], [7.881, 7.636, 6.213], [1.552, 8.604, 6.556], [7.846, 9.465, 12.572], [4.194, 5.955, 9.759], [4.148, 9.952, 6.388], [7.112, 0.081, 11.621], [4.527, 7.585, 9.796], [2.979, 3.093, 6.457], [8.564, 7.043, 13.256], [3.766, 5.393, 8.28], [9.77, 1.144, 8.645], [4.413, 2.364, 6.689], [5.482, 7.826, 14.908], [8.202, 1.289, 9.049], [3.223, 5.683, 11.041], [1.189, 4.68, 8.039], [5.832, 3.13, 6.381], [2.986, 9.469, 11.733], [2.469, 7.542, 7.42], [9.342, 5.638, 5.492], [1.718, 6.271, 11.402], [4.016, 0.198, 11.757], [9.357, 4.074, 5.939], [6.7, 7.83, 8.405], [0.802, 9.751, 7.419], [1.144, 6.53, 9.916], [0.252, 5.694, 8.9], [4.373, 0.968, 5.841], [9.897, 6.681, 7.9], [2.63, 5.498, 5.957], [8.658, 3.835, 12.108], [3.447, 0.871, 8.842], [0.284, 7.077, 20.049], [0.834, 9.812, 10.054], [9.544, 1.934, 13.724], [1.168, 5.248, 12.526], [7.42, 2.819, 6.661], [1.883, 1.278, 8.659], [7.109, 7.635, 10.996], [0.444, 3.66, 5.851], [4.423, 2.023, 8.277], [1.805, 4.212, 6.582], [0.62, 0.262, 8.658], [5.546, 10.185, 11.74], [3.784, 10.035, 7.981], [9.432, 7.019, 6.36], [6.34, 7.835, 6.827], [5.594, 5.313, 17.739], [9.673, 4.904, 9.833], [6.144, 7.222, 9.787], [5.972, 7.554, 13.368], [8.34, 2.939, 5.253], [7.462, 1.465, 7.594], [8.396, 10.018, 16.059], [3.734, 1.003, 10.407], [10.148, 3.835, 17.241], [9.333, 3.533, 10.616], [7.379, 7.868, 12.575], [3.541, 6.37, 7.005], [8.438, 3.956, 7.337], [7.604, 0.148, 10.061], [2.795, 9.296, 5.683], [8.216, 2.626, 13.117], [5.598, 9.187, 6.263], [7.283, 1.495, 12.368], [0.24, 7.899, 5.816], [1.366, 9.371, 11.549], [7.813, 3.232, 22.729], [3.725, 6.692, 19.202], [5.014, 8.423, 19.635], [6.868, 7.301, 15.734], [7.812, 10.234, 22.73], [3.974, 1.479, 23.226], [9.93, 2.217, 16.785], [1.309, 6.728, 24.322], [7.856, 1.481, 24.686], [10.341, 6.73, 22.928], [10.34, 3.23, 22.93], [8.348, 3.204, 20.392], [2.603, 4.978, 24.698], [1.309, 3.228, 24.322], [0.758, 10.298, 17.312], [3.782, 1.513, 21.073], [6.457, 3.651, 20.101], [7.856, 4.98, 24.685], [6.563, 3.227, 24.316], [8.812, 7.277, 18.281], [9.226, 4.979, 23.214], [2.612, 3.247, 20.497], [0.151, 8.574, 18.595], [8.047, 10.35, 20.581], [0.163, 1.478, 24.742], [1.458, 1.348, 15.117], [9.156, 1.491, 21.134], [5.417, 1.477, 24.747], [4.611, 3.775, 15.659], [1.906, 1.692, 19.331], [1.309, 10.227, 24.322], [0.162, 4.979, 24.744], [2.563, 6.732, 22.74], [9.007, 4.986, 21.068], [2.167, 6.502, 20.62], [3.822, 4.989, 21.142], [5.28, 5.189, 19.691], [10.339, 10.228, 22.931], [0.834, 8.553, 14.937], [3.67, 9.859, 18.954], [5.087, 10.228, 22.934], [6.563, 6.727, 24.315], [2.604, 1.482, 24.699], [5.416, 8.477, 24.747], [1.637, 1.618, 17.15], [9.226, 1.479, 23.214], [1.363, 4.734, 20.393], [2.561, 3.233, 22.739], [7.814, 6.732, 22.729], [8.618, 6.774, 20.322], [6.503, 6.854, 20.009], [2.604, 8.48, 24.696], [3.976, 8.478, 23.225], [0.841, 9.65, 20.079], [7.619, 8.491, 17.178], [5.416, 4.978, 24.747], [7.855, 8.48, 24.684], [6.757, 1.862, 16.798], [2.548, 10.364, 20.561], [8.431, 1.064, 17.424], [0.162, 8.477, 24.744], [5.087, 3.228, 22.934], [6.14, 9.938, 20.352], [6.563, 10.227, 24.316], [9.227, 8.478, 23.214], [3.562, 1.148, 16.844], [3.848, 3.699, 18.912], [8.87, 8.57, 21.064], [5.088, 6.727, 22.933], [3.974, 4.978, 23.226], [2.561, 10.234, 22.74], [5.879, 8.892, 17.861], [1.302, 3.794, 17.255], [9.222, 3.813, 18.597], [3.695, 1.237, 12.954], [3.523, 8.495, 21.101], [6.977, 4.725, 15.943], [2.838, 9.013, 16.344], [7.167, 3.165, 14.218], [1.376, 2.403, 12.768], [4.235, 6.939, 15.516], [0.675, 10.373, 12.614], [3.57, 5.037, 16.975], [9.558, 4.864, 16.143], [7.624, 1.483, 19.241], [1.506, 7.578, 17.616], [5.113, 9.39, 15.111], [5.161, 1.54, 14.88], [0.016, 6.518, 14.279], [8.705, 9.807, 18.601], [5.133, 1.501, 18.802], [10.314, 10.46, 14.671]]}, "structure_after_r2SCAN": {"cell_angstrom": [10.5, 10.5, 30.0], "elements": "O O O O O O Si O Si Si Si O O O O O Si Si Si O O O O O O Si Si Si O O O Si O O O O Si O O O O Si O O O O Si Si O O Si Si O O Si O O O O O Si Si Si Si O O O Si O O O Si O O Hf O O Hf O Hf O O O Hf O Hf O O O O Hf O Hf Hf Hf Hf O O O O O O Hf O O O Hf O Hf O O O O Hf O O Hf Hf O O O Hf O O Hf O Hf O O O Hf Hf O O O Hf Hf O O O O Hf O O O O O O Ac Ac O Ac O O Gd O O O O Ac Ac O Ac Gd", "tags": "10111001101101000101001001100010000101111001000010001111001111100101010121112212222122111221211121121122211112112222121221122112211122122111222111111111111111111111", "positions_angstrom": [[8.153, 2.707, 9.82], [5.072, 6.774, 6.55], [5.8, 5.614, 9.93], [0.169, 2.73, 10.815], [1.331, 7.867, 11.988], [7.881, 7.636, 6.213], [1.552, 8.604, 6.556], [7.898, 9.506, 12.555], [4.197, 5.969, 9.754], [4.148, 9.952, 6.388], [7.167, 0.188, 11.688], [4.516, 7.601, 9.774], [2.979, 3.093, 6.457], [8.376, 7.015, 13.367], [3.766, 5.393, 8.28], [9.77, 1.144, 8.645], [4.413, 2.364, 6.689], [5.492, 8.459, 14.902], [8.202, 1.289, 9.049], [3.219, 5.705, 11.027], [1.189, 4.68, 8.039], [5.832, 3.13, 6.381], [3.026, 9.62, 11.881], [2.469, 7.542, 7.42], [9.342, 5.638, 5.492], [1.738, 6.358, 11.394], [4.052, 0.359, 11.818], [9.357, 4.074, 5.939], [6.7, 7.83, 8.405], [0.802, 9.751, 7.419], [1.135, 6.546, 9.913], [0.252, 5.694, 8.9], [4.373, 0.968, 5.841], [9.897, 6.681, 7.9], [2.63, 5.498, 5.957], [8.678, 3.942, 12.02], [3.447, 0.871, 8.842], [0.277, 8.11, 20.249], [0.875, 9.871, 10.084], [9.648, 2.216, 13.768], [1.184, 5.401, 12.57], [7.42, 2.819, 6.661], [1.883, 1.278, 8.659], [7.043, 7.658, 11.044], [0.444, 3.66, 5.851], [4.423, 2.023, 8.277], [1.805, 4.212, 6.582], [0.62, 0.262, 8.658], [5.59, 10.364, 11.836], [3.784, 10.035, 7.981], [9.432, 7.019, 6.36], [6.34, 7.835, 6.827], [5.762, 5.961, 17.503], [9.644, 4.937, 9.786], [6.138, 7.242, 9.799], [5.901, 7.838, 13.431], [8.34, 2.939, 5.253], [7.462, 1.465, 7.594], [8.5, 10.669, 16.035], [3.783, 0.971, 10.374], [10.242, 4.578, 17.124], [9.328, 3.559, 10.561], [7.325, 7.965, 12.613], [3.541, 6.37, 7.005], [8.438, 3.956, 7.337], [7.608, 0.196, 10.104], [2.795, 9.296, 5.683], [8.295, 2.806, 13.124], [5.598, 9.187, 6.263], [7.423, 1.584, 12.436], [0.24, 7.899, 5.816], [1.414, 9.513, 11.604], [7.851, 4.276, 22.622], [4.037, 7.713, 19.006], [5.155, 9.394, 19.62], [6.914, 8.127, 15.73], [7.85, 11.278, 22.623], [4.012, 2.523, 23.12], [10.009, 2.932, 16.838], [1.347, 7.772, 24.215], [7.895, 2.525, 24.58], [10.379, 7.774, 22.821], [10.378, 4.274, 22.823], [8.465, 4.205, 20.23], [2.642, 6.022, 24.591], [1.347, 4.272, 24.215], [0.888, 10.992, 17.301], [3.827, 2.536, 21.001], [6.59, 4.663, 19.983], [7.894, 6.024, 24.578], [6.602, 4.271, 24.209], [8.959, 8.182, 18.334], [9.264, 6.023, 23.107], [2.705, 4.297, 20.379], [0.163, 9.58, 18.785], [8.131, 11.385, 20.489], [0.201, 2.522, 24.635], [1.583, 1.886, 15.094], [9.209, 2.526, 21.057], [5.455, 2.521, 24.641], [4.698, 4.492, 15.311], [2.015, 2.659, 19.225], [1.348, 11.271, 24.215], [0.2, 6.024, 24.637], [2.601, 7.776, 22.634], [9.094, 5.959, 20.996], [2.256, 7.585, 20.261], [3.927, 5.996, 20.994], [5.388, 6.143, 19.45], [10.377, 11.272, 22.824], [0.948, 8.868, 15.307], [3.777, 10.829, 18.924], [5.125, 11.272, 22.828], [6.601, 7.771, 24.208], [2.642, 2.526, 24.592], [5.454, 9.521, 24.64], [1.716, 2.346, 17.091], [9.265, 2.523, 23.108], [1.55, 5.795, 19.938], [2.6, 4.277, 22.632], [7.852, 7.776, 22.622], [8.67, 7.758, 20.357], [6.615, 7.813, 19.872], [2.642, 9.525, 24.589], [4.014, 9.522, 23.118], [0.846, 10.793, 20.116], [7.679, 9.239, 17.189], [5.454, 6.022, 24.64], [7.894, 9.524, 24.577], [6.713, 2.459, 16.694], [2.631, 11.395, 20.484], [8.426, 1.819, 17.284], [0.2, 9.521, 24.637], [5.126, 4.272, 22.828], [6.238, 10.97, 20.268], [6.602, 11.271, 24.21], [9.265, 9.522, 23.107], [3.639, 2.004, 16.81], [3.958, 4.633, 18.814], [8.915, 9.617, 20.983], [5.126, 7.771, 22.826], [4.012, 6.022, 23.119], [2.6, 11.278, 22.633], [5.942, 9.805, 17.795], [1.398, 4.536, 16.977], [9.472, 4.756, 18.539], [3.707, 1.54, 12.855], [3.603, 9.494, 21.004], [6.981, 5.489, 15.437], [3.07, 9.654, 16.642], [7.264, 3.464, 14.165], [1.417, 2.731, 12.729], [4.287, 7.582, 15.589], [0.662, 10.415, 12.702], [3.679, 5.639, 16.73], [9.558, 5.48, 15.963], [7.776, 2.471, 19.087], [1.805, 8.539, 18.363], [5.06, 10.004, 14.952], [5.152, 2.116, 14.784], [0.108, 6.98, 14.232], [8.72, 10.704, 18.564], [5.249, 2.456, 18.742], [10.52, 10.836, 14.844]]}, "run_times": ["melt and quench of 2 cells with the learned potential PET-MAD, 64 runs (164 atoms): 2,941 to 5,178 s each on 4 vCPUs (AMD EPYC, Intel Xeon).", "r²SCAN relaxation in VASP, 128 runs (164 atoms): 1,108 to 4,688 s each on 16 vCPUs (AMD EPYC, Intel Xeon).", "HSE06 single point in VASP, 4 runs (164 atoms): 1,620 to 2,258 s each on 16 vCPUs (AMD EPYC, Intel Xeon)."]}